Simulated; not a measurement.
{"material": "amorphous Si₄₈H₂₉N₂₃ at 2.464 g/cm³", "nominal_atomic_percent": {"H": 29.0, "N": 23.0, "Si": 48.0}, "how_its_cells_were_made": "Learned potentials (NEPs) cooled 6 melts of about 126 atoms (starting temperature 3000 to 3500 K) at 6.8 to 27 K/ps, at the stated density. Of several coolings of each, the amorphous one of lowest energy was annealed by the learned potential PET-MAD. The amorphous ones were 6 from NEP89. VASP, in r²SCAN+rVV10 without spin, then relaxed each glass's atoms at 0 K. Springs hindered gas molecules from forming while it was hot. The density is an input. So fast a quench leaves far more dangling bonds than a real film has, and the composition may really crystallise or unmix.", "cell": "Number 4 of 6. One cell's values scatter about the glass's.", "atoms_in_the_cell": {"H": 37, "N": 29, "Si": 61}, "structure": {"method": "A learned potential's quench, last relaxed in r²SCAN+rVV10 by our DFT code.", "cubic_cell_side_angstrom": 11.327, "positions_angstrom": {"H": [[0.19, 0.75, 6.19], [0.98, 3.62, 8.84], [2.78, 3.22, 10.15], [5.83, 5.01, 9.67], [6.49, 9.98, 0.85], [7.9, 8.97, 0.01], [11.32, 7.87, 0.31], [10.24, 1.94, 8.01], [11.08, 3.98, 0.98], [4.49, 10.21, 8.46], [7.02, 10.71, 2.71], [2.16, 4.22, 3.78], [7.11, 5.88, 8.28], [3.62, 3.05, 5.43], [10.62, 7.41, 4.32], [5.64, 0.05, 1.92], [11.15, 3.28, 3.94], [9.74, 3.14, 9.06], [5.4, 5.65, 6.67], [4.58, 0.77, 4.62], [1.95, 6.08, 1.92], [7.13, 0.88, 1.31], [10.75, 6.84, 6.34], [6.07, 2.17, 5.9], [5.85, 2.09, 3.64], [9.83, 4.58, 3.38], [10.13, 9.48, 11.13], [0.2, 5.36, 4.55], [9.26, 9.89, 6.48], [10.97, 9.0, 5.54], [10.8, 10.87, 8.1], [10.85, 2.92, 6.79], [4.67, 3.06, 9.18], [5.21, 0.19, 6.59], [6.44, 8.4, 3.22], [0.69, 5.38, 2.76], [0.3, 8.36, 2.79]], "N": [[2.31, 3.42, 1.28], [8.56, 3.01, 5.61], [6.0, 0.92, 9.05], [8.84, 4.56, 9.72], [9.05, 0.37, 4.57], [9.05, 2.09, 0.04], [0.86, 10.1, 1.1], [10.19, 2.21, 9.0], [2.45, 7.99, 0.28], [3.66, 5.53, 10.94], [6.89, 10.12, 5.24], [1.06, 9.5, 9.59], [10.98, 0.33, 10.58], [6.64, 3.07, 10.87], [9.61, 6.98, 2.08], [7.12, 3.21, 8.07], [6.77, 9.85, 7.83], [8.91, 9.22, 3.63], [9.54, 11.23, 1.71], [2.25, 1.66, 3.62], [0.36, 1.52, 1.61], [7.98, 0.76, 7.1], [8.7, 2.39, 2.79], [0.14, 10.91, 3.55], [0.94, 6.0, 2.01], [1.41, 1.1, 8.87], [8.5, 11.06, 9.71], [8.69, 4.58, 1.03], [11.01, 2.32, 4.3]], "Si": [[2.87, 3.21, 2.95], [7.34, 2.28, 6.63], [0.37, 8.26, 8.49], [5.41, 5.84, 10.85], [6.67, 5.07, 3.38], [3.68, 8.95, 6.74], [4.26, 6.35, 2.62], [3.3, 9.46, 3.39], [0.48, 2.18, 5.95], [5.3, 9.47, 0.16], [9.03, 4.65, 6.14], [8.53, 1.28, 1.49], [11.2, 5.45, 6.02], [7.31, 11.3, 8.5], [1.91, 5.28, 7.19], [3.5, 0.43, 3.67], [11.1, 0.07, 0.92], [9.29, 7.55, 3.7], [0.66, 6.07, 9.29], [1.87, 9.53, 11.12], [0.47, 11.04, 9.18], [3.79, 8.26, 1.45], [3.91, 7.63, 8.62], [2.32, 7.13, 5.63], [8.57, 6.34, 0.83], [5.25, 3.31, 3.03], [8.33, 10.87, 5.91], [7.79, 6.26, 4.97], [8.0, 4.69, 8.21], [9.72, 6.1, 10.09], [2.59, 6.76, 10.37], [4.21, 5.41, 7.95], [5.68, 10.11, 6.47], [2.72, 1.12, 7.71], [0.66, 2.44, 9.66], [6.34, 6.44, 1.54], [3.63, 11.03, 11.07], [7.19, 9.6, 3.65], [8.89, 9.42, 10.34], [2.53, 3.11, 6.46], [5.79, 7.89, 9.92], [7.1, 8.16, 8.05], [9.74, 10.68, 3.35], [4.4, 0.27, 9.01], [9.2, 2.03, 4.37], [4.48, 0.87, 1.52], [6.03, 7.1, 6.18], [3.4, 3.87, 0.03], [11.21, 7.21, 1.59], [8.6, 4.1, 2.66], [8.27, 3.61, 11.06], [9.34, 7.9, 8.65], [6.07, 2.61, 9.31], [0.92, 8.95, 6.31], [2.37, 10.74, 6.09], [4.32, 7.61, 4.59], [1.14, 9.71, 2.76], [0.75, 2.92, 0.7], [0.67, 1.22, 3.25], [9.5, 1.03, 10.14], [5.37, 2.91, 0.74]]}}, "density": {"method": "It's an input.", "g_per_cm3": 2.46}, "pressure": {"method": "The static pressure at that density, in r²SCAN+rVV10 by our DFT code.", "known_error": "It was within 1.5 GPa of VASP's in 19 films. It depends on the quench, and isn't a prediction of a deposited film's stress.", "gpa": 6.6}, "thermal_conductivity": {"method": "Calculated by the harmonic theory of Allen and Feldman, in r²SCAN+rVV10 without spin, by our plane-wave PAW DFT code. That relaxed the cell's atoms again at its volume, to 0.003 eV/Å, and found its force constants by perturbation theory, at 500 eV and the k-point (¼, ¼, ¼). They were interpolated to 4×4×4 wavevectors. The long-ranged forces of the Born charges are left out in this cell, where the filled and empty levels at that k-point, which may be a defect's, lie within 0.5 eV, and the levels there are smeared by 0.05 eV. A mode's diffusivity sums its couplings to the others by the heat flux, and we gave that sum's delta function a Gaussian's standard deviation of 1.4 meV, which is four spacings of the lower half of the modes. The modes have Bose–Einstein statistics, and the structure is frozen at every temperature. Anharmonicity, the long free paths of sound waves, any electrons' heat and a film's interfaces are left out.", "known_error": "It failed its check, and can read far too low. For 17 films of silicon nitride, silicon and carbon at room temperature, it gave a median 0.7 of the measured value, and 0.4 to 1.0 for eight in ten. It told them apart no better than one constant does. Hydrogenated silicon came out at a third of the measured value, and a bulk diamond-like carbon at under a tenth. Three carbon films read 0.8 to 1.5 at room temperature, and 0.4 to 0.9 at 100 K.", "at_300_k_w_per_m_k": 0.685, "along_x_y_and_z_at_300_k_w_per_m_k": [0.68, 0.656, 0.721], "by_temperature_w_per_m_k": {"100 K": 0.359, "150 K": 0.496, "200 K": 0.584, "250 K": 0.644, "300 K": 0.685, "400 K": 0.739, "500 K": 0.769, "600 K": 0.788}}, "run_times": ["r²SCAN+rVV10 relaxation, perturbation theory and Allen–Feldman sums in our DFT code (127 atoms): 788 s on 16 vCPUs (AMD EPYC)."]}